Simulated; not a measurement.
{"formula": "Y3ScO6", "space_group": "R-3", "property": "point defect", "of": {"defect": "Cl on O's site", "site": ["O", "18f", 0.0274, 0.2092, 0.4033]}, "method": {"name": "r²SCAN supercell at one k-point, searched from several starting structures in PBEsol, corrected for its size, and set against HSE06's band edges, with the energies of the states that are stable or nearly so from a larger supercell of 180 atoms", "program": "VASP 6.6.1, with our DFT code for the band edges and the permittivity, and pydefect 0.10.1 for the correction", "known_error": "Twenty donors' levels were 0.15 eV from measured ones on average, but the seven deeper than 0.1 eV were 0.4 off and the worst 1.4; formation energies were 0.5 eV off for Schottky and Frenkel pairs, nearly all in halides, and a like calculation of neutral oxygen vacancies was 0.8 eV off; those tests had no larger supercell."}, "notes": ["The remaining notes are on the crystal's structure and ground state.", "The gap in r²SCAN is typically 20 to 30% too narrow, by our tests."], "caution": "Some of these results are doubtful; see the notes after them.", "structure": {"cell": {"a": 9.444, "c": 10.956}, "sites": [["Y", "18f", 0.0412, 0.267, 0.2058], ["Sc", "3a", 0, 0, 0], ["Sc", "3b", 0, 0, 0.5], ["O", "18f", 0.0278, 0.1856, 0.8797], ["O", "18f", 0.0274, 0.2092, 0.4033]], "relaxed_in": "r²SCAN", "starting_structure": "a calculated one from the Materials Cloud three-dimensional crystals database, as copied in the data set Massive Atomic Diversity"}, "values": {"host_band_gap_eV": 6.22, "stable_charges": [1, 0, -1], "transition_levels": [{"charges": "+1/0", "above_valence_band_eV": 5.02, "below_conduction_band_eV": 1.2, "kind": "electron localised at the defect"}, {"charges": "0/-1", "above_valence_band_eV": null, "below_conduction_band_eV": null}], "formation_energy_with_fermi_level_at_valence_band_top_eV": {"+1": -3.27, "0": 1.75, "-1": 7.7}, "formation_energy_with_fermi_level_in_mid_gap_eV": -0.16, "growth_for_these_energies": {"favours_the_defect": "most", "chemical_potentials_from_elements_at_0_K_eV": {"Cl": -3.85, "O": -6.43}, "in_equilibrium_with": ["elemental Sc", "solid YOCl from the Materials Project"]}, "unpaired_electrons": {"+1": 0, "0": 1, "-1": 0}, "capture_of_a_carrier": {"charge_before": 0, "captures": "hole", "zero_phonon_line_eV": 5.02, "relaxation_energy_eV": 1.21, "mean_phonon_energy_meV": 52, "huang_rhys_factor": 23.2, "classical_barrier_to_nonradiative_capture_eV": 2.98, "emission_peak_if_radiative_eV": 3.8, "emission_width_at_300_K_eV": 0.68}}, "ground_state": {"method": "r²SCAN", "program": "our DFT code", "energy_above_hull_meV_per_atom": 0, "magnetic_order": "none"}, "notes_on_the_results": {"notes": ["Charges from +1 to −1 were calculated, in a supercell of 80 atoms whose images lie 11.0 Å apart. There, at one mean-value k-point, away from Γ, VASP relaxed 38 defect structures with PBEsol, and then, with r²SCAN, the best at each charge that the defect held. A relaxation stops, often at its first step in the second functional, once it is predicted to gain under 4 meV more in the first or 8 meV in the second, and that gain is counted. One that runs out of steps may have up to 50 meV left. The size correction (after Kumagai and Oba) uses a static permittivity of 12.2 to 13.6 by axis. Each of two sites of O had its own search through the charges. The numbers here are for the site O2, on which the defect costs least in r²SCAN, to within 0.05 eV, at a charge of 0.", "Aligned by the mean electrostatic potential, HSE06's valence-band top lies 0.74 eV below r²SCAN's, and its conduction-band bottom 0.29 eV above r²SCAN's, whose gap is 5.19 eV with the supercell's settings. Unless it is said below, a deep level stays put while those edges move, so its depth changes by that edge's shift.", "With r²SCAN, VASP also relaxed the states that are stable or nearly so in a larger supercell, of 180 atoms whose images lie 14.5 Å apart, and corrected them likewise. That changed their energies by −0.04 eV at +1, 0.00 eV at 0, −0.04 eV at 0 with the electron trapped and +0.12 eV at −1. The results include those changes, while the structures, the relaxation that follows a capture and any other state's energy are the first cell's. Counting from the valence-band top, the first cell alone gave (+1/0) at 5.02 eV; (0/−1) unsettled at 5.80 eV.", "At the level (+1/0) the electron is localised on a single Sc (one with 1 Cl and 5 O neighbours). Its energy is taken from the orbital that it fills, in the distorted cell with that orbital empty, since r²SCAN would spread it out, and moves with the conduction-band bottom from r²SCAN to HSE06. The level (0/−1) isn't settled, since if the localised electron comes out too deep, it comes out too near the conduction band. The crossing (+1/−1) doesn't depend on that, and lies 5.48 eV above the valence-band top.", "At a charge of +1, it has 1 Sc at 2.52 Å, 3 Y at 2.57 to 2.81 Å and 4 O at 2.92 to 3.05 Å, where O had 1 Sc at 2.14 Å, 3 Y at 2.22 to 2.33 Å and 3 O at 2.82 to 3.22 Å, and lies 0.5 Å off the site. At a charge of −1, it has 1 Sc at 2.58 Å, 3 Y at 2.61 to 2.79 Å and 6 O at 2.89 to 3.12 Å, where O had 1 Sc at 2.14 Å, 3 Y at 2.22 to 2.33 Å and 5 O at 2.82 to 3.25 Å, and lies 0.5 Å off the site. At a charge of 0 the defect has the localised electron. 56% of its orbital is on one Sc, with 16% in all on two Y nearby. The Sc's 5 bonds to O, of 1.99 to 2.15 Å, lengthen by between 0.01 and 0.16 Å, and its bond to Cl, of 2.52 Å, lengthens by 0.04 Å. The Sc moves 0.20 Å relative to those neighbours.", "At a charge of 0 the defect can capture a hole from the valence-band top, which frees 5.02 eV. The atoms then move, by 2.7 amu^½ Å in mass-weighted distance, and give 1.21 eV to phonons, so the emission peaks at 3.80 eV. Of that relaxation, 0.31 eV is the correction for the cell's size, mostly for the ions' polarisation beyond it. The motion and its forces are only those within the cell. By the forces that set off that motion, the phonons' mean energy is 52 meV, and so the Huang–Rhys factor is 23. That makes the band 0.59 eV wide at half its height in the cold, and 0.68 eV at 300 K. The two states' parabolas cross 3.0 eV up, which is the classical barrier to capture without light. Any error in HSE06's gap passes into these energies. Stiff modes rule the phonons' mean energy, so the Huang–Rhys factor is a lower bound. The hole is taken from its band's edge, though by this method it first traps itself in this crystal, by 0.48 eV, which would lower the zero-phonon line by as much. In our tests in GaN, this method's emission peaks were 0.15 to 0.9 eV too low.", "The levels on the other site are only for information, and are from r²SCAN's energies in the first supercell, counted from HSE06's valence-band top. On O1 it costs 0.97 eV more in mid-gap, and has (+1/0) at 5.38 eV; (0/−1) at 5.53 eV; (−1/−2) at 5.86 eV; (−2/−3) at 5.87 eV.", "By this method an electron also traps itself in the perfect crystal, by 0.56 eV, so no more than the rest of its depth binds it to the defect.", "These numbers aren't settled, and are only for information. Counted from the valence-band top, the runs put the level (0/−1) at 5.95 eV.", "Cl₂ and O₂ are taken as no richer than at 1000 K and 1 bar, and all else is at 0 K. With the Fermi level less than 3.27 eV above the valence-band top its energy is below zero, so it would form until it had pushed the Fermi level back.", "The charge 0 may not be stable, since its electron moves with a band edge that may lie far beyond HSE06's. Only the nearest neighbours are listed, so longer bonds may be left out. An element's sites are numbered in the order in which the structure lists them. HSE06 often makes so wide a gap too narrow, by a few tenths of an eV or, in the widest, by over 2 eV, so levels may lie further from one edge or both than is given, and one just inside the true gap may be missed. The edges' error also passes into the formation energies of charged states, and of those with a shallow or localised carrier."]}, "run_times": {"this_property": ["Our DFT code, r²SCAN single point (20 atoms, 54 k-points): 10 s on 4 vCPUs (Intel Xeon 6975P-C).", "Our DFT code, HSE06 single point with band energies (20 atoms, 3×3×3 k-mesh, bands at 6 k-points): 87 s on 16 vCPUs (AMD EPYC).", "Our DFT code, r²SCAN single point with band energies (20 atoms, 81 k-points, bands at 4 k-points): 8 s on 4 vCPUs (AMD EPYC 9R45).", "Our DFT code, r²SCAN DFPT Γ-point phonons, permittivity and Born charges with their ground state (20 atoms, 54 k-points, further k-points of its own for the field's response): 1.7 min on 16 vCPUs (Intel Xeon).", "pydefect, finite-size charge corrections, 49 runs: 1 to 7 s each on 4 vCPUs, summing to 2.0 min.", "Its runs, timed or not, include those on the perfect crystal, and any on an element, but not those behind its hull of competing phases."]}}